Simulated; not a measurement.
{"formula": "Hf2Ni9Zn", "space_group": "P4/mmm", "property": "magnetocrystalline anisotropy and orbital moments", "method": {"name": "r²SCAN with spin–orbit coupling, in the projected form, by second variation, summed by tetrahedra, without the spins' canting", "program": "dft", "known_error": "On 20 ferromagnetic metals in our tests, given their measured structures and orders, it had the measured easy direction for 16 and the anisotropy constant within a factor of two for 10, but another order can reverse its sign. r²SCAN has no unique form for spins that can tilt. On 60 random magnets with small cells, in the DFT code but with smearing, older PAW data and coarser k-meshes, the spin–orbit part in its multicollinear form, which we trust less, differed from the projected form's by a median of 21%, and had the other sign for 6."}, "notes": ["These values belong to the calculated collinear order, which may well not be the real one, and another order would have others.", "With so heavy an element, second variation can be a third off a self-consistent result.", "The anisotropy is for 0 K, and includes the dipolar energy. We haven't tested the orbital moments against measurements.", "An element's sites are numbered as they come in the structure.", "The remaining notes are on the crystal's structure and ground state.", "r²SCAN can give a metal moments that are too large, or that the real one lacks, and can choose the wrong order."], "caution": "Some of these results are doubtful; see the notes after them.", "structure": {"cell": {"a": 3.661, "c": 10.806}, "sites": [["Hf", "2g", 0, 0, 0.3259], ["Ni", "1c", 0.5, 0.5, 0], ["Ni", "2e", 0, 0.5, 0.5], ["Ni", "2h", 0.5, 0.5, 0.3287], ["Ni", "4i", 0, 0.5, 0.1551], ["Zn", "1a", 0, 0, 0]], "relaxed_in": "r²SCAN", "starting_structure": "a calculated one from the Alexandria database"}, "values": {"anisotropy_constant_MJ_per_m3": 0.11, "anisotropy_energy_meV_per_magnetic_atom": 0.1, "easy_axis": "c", "direction_is_clear_of_the_k_point_error": false, "spin_magnetisation_T": 0.1, "orbital_moments_μB": {"spins along c": {"Hf": -0.003, "Ni1": 0.043, "Ni4": 0.019}, "spins along a": {"Hf": -0.002, "Ni1": 0.047, "Ni4": 0.016}}}, "ground_state": {"method": "r²SCAN", "program": "dft", "energy_above_hull_meV_per_atom": 18, "magnetic_order": "ferromagnetic", "kind_of_order_is_decided_in_this_method": false}, "notes_on_the_results": {"notes": ["Spin–orbit coupling is added to the collinear state by second variation. In r²SCAN the spin moments within atomic spheres are Hf −0.03, Ni1 0.58, Ni4 0.27 μB.", "The easy axis comes out as c. Spins at right angles to it, along a, cost 0.104 meV per magnetic atom more, so K = 0.115 MJ/m³, to within about 0.078 from the k-points and how they are summed. K is too near its error, so which direction is easier isn't settled.", "In meV per magnetic atom, the energy along a less that along c is made of +0.248 from spin–orbit coupling in second variation with smearing, −0.140 from removing the smearing and −0.004 from the dipolar fields between the atoms (without a sample's shape). Half the change in each element's spin–orbit energy is Hf +0.104, Ni +0.165, Zn +0.002. That splits what two elements cause together equally between them, and would add up to the first part if second order were exact. The shares leave out what removing the smearing adds, so they are at best a rough guide to which element causes the anisotropy.", "Orbital moments are means over a site's atoms, projected on orthogonalised (Löwdin) atomic orbitals, in second variation, and positive where parallel to the atom's spin.", "The anisotropy field 2|K|/M would be 2.78 T and the hardness 3.66, but no field, magnetic hardness or energy product is given as a value, since K's sign isn't settled.", "The dipolar part is summed over the spin density of the run without spin–orbit coupling. It leaves out each atom's field on itself, taking an atom to be all the points that lie nearest to it.", "In its projected form, r²SCAN sees the spin density only along the direction that is being tested, so a tilt of the spins away from that direction has no exchange field. Symmetry lets the spins cant when they lie along some of these directions. The projected form leaves out the energy of that canting, which can exceed the whole anisotropy, and reverse its sign.", "The finest k-mesh has 7,776 points. The directions' energies are summed on it by tetrahedra, which have no smearing but converge more slowly with the k-mesh. The density, the spin and orbital moments and the elements' shares have a Gaussian smearing of 0.1 eV. The PAW data and the cutoff, of 528 eV, are the defaults of the DFT code.", "The remaining notes are on the crystal's structure and ground state.", "The magnetic order is undecided, since the lowest states are too close to rank with confidence."]}, "run_times": {"this_property": ["r²SCAN single point (12 atoms, 288 k-points, spin-polarised): 35 s on 8 vCPUs (Intel Xeon).", "NumPy and SciPy, dipolar sum over the spin density: 6 s on 8 vCPUs (Intel Xeon).", "r²SCAN single point with force-theorem magnetic anisotropy, continued from the converged state, 2 runs (12 atoms, 288 k-points, spin-polarised): 3.7 min (2,304-point k-mesh for the non-self-consistent bands) and 7.1 min (7,776-point k-mesh for the non-self-consistent bands) on 8 vCPUs (Intel Xeon).", "Together these used 92 vCPU-minutes."]}}